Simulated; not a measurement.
{"material": "Si₀.₈₇₅Sn₀.₁₂₅/Si₀.₃₁₂₅Ge₀.₆₈₇₅ on Si₀.₅Ge₀.₅(001)", "family": "junctions of silicon, germanium and tin", "design": {"substrate": "Si0.5Ge0.5", "face": "001", "first": "Si0.875Sn0.125", "second": "Si0.3125Ge0.6875"}, "junction": "Si₀.₈₇₅Sn₀.₁₂₅/Si₀.₃₁₂₅Ge₀.₆₈₇₅ on Si₀.₅Ge₀.₅(001)", "substrate": "Si0.5Ge0.5", "face": "001", "method": "VASP. Each layer is strained to the substrate's lattice and relaxed in r²SCAN+rVV10. Its band edges are HSE06's, plus the shift that spin–orbit coupling gives the valence edge in r²SCAN. A superlattice of the two, relaxed in r²SCAN, lines them up. An alloy's conduction edge is the centre of its lowest unfolded valley. Its valence edge comes from the centre of its cell's three top levels, split again by the standard three-band formula, with its parents' calculated splitting under this strain and the cell's own strength of spin–orbit coupling.", "check_against_measurements": {"summary": "Against 19 measured junctions on (001), the barrier for holes missed by 0.10 eV on average, which passed narrowly. Most were measured by only one laboratory each, 17 have pure silicon as one side, and only three differ in tin, by up to 10%. The four barriers for electrons all join silicon to alloys with at most 35% germanium, so those in germanium-rich or tin alloys are unchecked, as are junctions of germanium with its tin alloys, the (110) face and the gaps.", "properties": {"barrier for holes": {"bar": "met", "least_change_taken_as_resolved": "0.2 eV"}, "barrier for electrons": {"bar": "missed, with only four measured junctions against the six needed, though those were 0.05 eV off on average", "least_change_taken_as_resolved": "0.2 eV"}}}, "limits": "The atoms are at rest and the interfaces abrupt. Each layer is taken as coherent and uniform, whether or not it could be grown so. This method's gaps are mostly too small, by up to about 0.3 eV in cubic III–V compounds, 0.5 in cubic II–VI ones and 0.9 in ZnO, so it can close a narrow gap that is really open. Against the centre of the top levels in cells of 256 atoms, in r²SCAN without spin–orbit coupling, an alloy's valence edge was mostly within 0.04 eV, but up to 0.12 too low in alloys of very unlike anions, whose highest, partly localised level lay up to 0.18 above it. The small cell also mixes the valleys, so the conduction edge can lie 0.3 eV above the cell's lowest level, and is then uncertain by about 0.1.", "definition": "A barrier is the step in energy that a carrier meets in passing from the first layer into the second, as the mean of the superlattice's two interfaces. For electrons it is the second layer's conduction edge less the first's, and for holes the first layer's valence edge less the second's.", "barriers_eV": {"HSE06": {"electrons": 0.276, "holes": -0.221}, "HSE06 with spin–orbit coupling": {"electrons": 0.276, "holes": -0.228}}, "alignment_as_calculated": "of type II, with electrons in the first layer and holes in the second, whose edges lie 0.62 eV apart", "first_layer": {"material": "Si0.875Sn0.125", "cell": "one special quasirandom structure of 32 atoms", "unstrained_a_by_Vegards_law_A": 5.569, "mean_strain_in_plane_percent": -0.5, "strain_along_growth_axis_percent": 0.27, "mean_tensile_stress_in_plane_GPa": -0.7, "mean_bond_lengths_A": {"Si–Si": 2.368, "Si–Sn": 2.531, "Sn–Sn": 2.689}, "band_gap_eV": {"HSE06": 0.91, "HSE06 with spin–orbit coupling": 0.844}, "HSE06_valleys_above_conduction_edge_eV": {"Δ": [0.0, 0.0, 0.0], "X": [0.04, 0.09, 0.03], "L": [0.81, 0.79, 0.81, 0.79], "Γ": [1.76]}, "splitting_of_top_two_valence_bands_from_its_parents_under_this_strain_eV": 0.041, "small_cells_own_highest_level_above_the_valence_edge_eV": 0.067, "structure_before_relaxing": {"cell_A": [[7.836, 0.0, 0.0], [0.0, 7.836, 0.0], [0.0, 0.0, 11.191]], "symbols": ["Si", "Si", "Si", "Si", "Si", "Si", "Si", "Si", "Si", "Si", "Si", "Si", "Si", "Si", "Si", "Si", "Si", "Si", "Si", "Sn", "Si", "Sn", "Si", "Sn", "Si", "Si", "Si", "Si", "Si", "Si", "Sn", "Si"], "positions_A": [[0.0, 0.0, 0.699], [1.959, 0.0, 2.098], [1.959, 1.959, 3.497], [0.0, 1.959, 4.896], [0.0, 0.0, 6.295], [1.959, 0.0, 7.694], [1.959, 1.959, 9.093], [0.0, 1.959, 10.491], [0.0, 3.918, 0.699], [1.959, 3.918, 2.098], [1.959, 5.877, 3.497], [0.0, 5.877, 4.896], [0.0, 3.918, 6.295], [1.959, 3.918, 7.694], [1.959, 5.877, 9.093], [0.0, 5.877, 10.491], [3.918, 0.0, 0.699], [5.877, 0.0, 2.098], [5.877, 1.959, 3.497], [3.918, 1.959, 4.896], [3.918, 0.0, 6.295], [5.877, 0.0, 7.694], [5.877, 1.959, 9.093], [3.918, 1.959, 10.491], [3.918, 3.918, 0.699], [5.877, 3.918, 2.098], [5.877, 5.877, 3.497], [3.918, 5.877, 4.896], [3.918, 3.918, 6.295], [5.877, 3.918, 7.694], [5.877, 5.877, 9.093], [3.918, 5.877, 10.491]]}, "structure_after_relaxing": {"cell_A": [[7.836, 0.0, 0.0], [0.0, 7.836, 0.0], [0.0, 0.0, 11.168]], "symbols": ["Si", "Si", "Si", "Si", "Si", "Si", "Si", "Si", "Si", "Si", "Si", "Si", "Si", "Si", "Si", "Si", "Si", "Si", "Si", "Sn", "Si", "Sn", "Si", "Sn", "Si", "Si", "Si", "Si", "Si", "Si", "Sn", "Si"], "positions_A": [[0.022, 0.004, 0.698], [1.922, -0.017, 2.123], [1.844, 1.973, 3.37], [0.039, 1.975, 4.827], [0.133, -0.009, 6.123], [1.907, -0.042, 7.674], [1.849, 1.957, 8.968], [0.031, 1.986, 10.481], [0.042, 3.927, 0.721], [1.923, 3.931, 2.121], [1.938, 5.852, 3.49], [0.022, 5.857, 4.851], [0.027, 3.925, 6.224], [1.924, 3.952, 7.681], [1.929, 5.873, 9.11], [0.132, 5.87, 10.598], [3.898, -0.084, 0.828], [5.916, -0.038, 2.096], [5.993, 1.956, 3.394], [3.886, 1.971, 4.837], [3.77, -0.116, 6.258], [5.91, 0.066, 7.575], [6.004, 2.085, 9.06], [3.905, 1.978, 10.483], [3.884, 4.008, 0.85], [5.917, 3.953, 2.098], [5.899, 5.875, 3.518], [3.896, 5.845, 4.865], [3.904, 4.008, 6.358], [5.922, 3.869, 7.58], [5.879, 5.777, 9.222], [3.769, 5.866, 10.614]]}}, "second_layer": {"material": "Si0.3125Ge0.6875", "cell": "one special quasirandom structure of 32 atoms", "unstrained_a_by_Vegards_law_A": 5.582, "mean_strain_in_plane_percent": -0.73, "strain_along_growth_axis_percent": 0.33, "mean_tensile_stress_in_plane_GPa": -1.0, "mean_bond_lengths_A": {"Ge–Ge": 2.433, "Si–Ge": 2.393, "Si–Si": 2.356}, "band_gap_eV": {"HSE06": 0.965, "HSE06 with spin–orbit coupling": 0.892}, "HSE06_valleys_above_conduction_edge_eV": {"Δ": [0.0, 0.0, 0.07], "X": [0.1, 0.11, 0.15], "L": [0.24, 0.24, 0.25, 0.24], "Γ": [1.0]}, "splitting_of_top_two_valence_bands_from_its_parents_under_this_strain_eV": 0.06, "small_cells_own_highest_level_above_the_valence_edge_eV": -0.001, "structure_before_relaxing": {"cell_A": [[7.836, 0.0, 0.0], [0.0, 7.836, 0.0], [0.0, 0.0, 11.242]], "symbols": ["Si", "Si", "Ge", "Ge", "Si", "Ge", "Si", "Si", "Si", "Ge", "Ge", "Ge", "Ge", "Ge", "Si", "Ge", "Ge", "Ge", "Ge", "Si", "Ge", "Ge", "Ge", "Ge", "Ge", "Ge", "Ge", "Ge", "Ge", "Ge", "Si", "Si"], "positions_A": [[0.0, 0.0, 0.703], [1.959, 0.0, 2.108], [1.959, 1.959, 3.513], [0.0, 1.959, 4.918], [0.0, 0.0, 6.323], [1.959, 0.0, 7.729], [1.959, 1.959, 9.134], [0.0, 1.959, 10.539], [0.0, 3.918, 0.703], [1.959, 3.918, 2.108], [1.959, 5.877, 3.513], [0.0, 5.877, 4.918], [0.0, 3.918, 6.323], [1.959, 3.918, 7.729], [1.959, 5.877, 9.134], [0.0, 5.877, 10.539], [3.918, 0.0, 0.703], [5.877, 0.0, 2.108], [5.877, 1.959, 3.513], [3.918, 1.959, 4.918], [3.918, 0.0, 6.323], [5.877, 0.0, 7.729], [5.877, 1.959, 9.134], [3.918, 1.959, 10.539], [3.918, 3.918, 0.703], [5.877, 3.918, 2.108], [5.877, 5.877, 3.513], [3.918, 5.877, 4.918], [3.918, 3.918, 6.323], [5.877, 3.918, 7.729], [5.877, 5.877, 9.134], [3.918, 5.877, 10.539]]}, "structure_after_relaxing": {"cell_A": [[7.836, 0.0, 0.0], [0.0, 7.836, 0.0], [0.0, 0.0, 11.2]], "symbols": ["Si", "Si", "Ge", "Ge", "Si", "Ge", "Si", "Si", "Si", "Ge", "Ge", "Ge", "Ge", "Ge", "Si", "Ge", "Ge", "Ge", "Ge", "Si", "Ge", "Ge", "Ge", "Ge", "Ge", "Ge", "Ge", "Ge", "Ge", "Ge", "Si", "Si"], "positions_A": [[0.029, 0.024, 0.688], [1.937, 0.002, 2.067], [1.977, 1.929, 3.488], [0.003, 1.93, 4.929], [0.004, -0.006, 6.326], [1.932, 0.003, 7.735], [1.924, 1.954, 9.127], [0.03, 1.955, 10.527], [0.006, 3.893, 0.667], [1.932, 3.917, 2.071], [1.943, 5.907, 3.463], [0.01, 5.909, 4.923], [0.008, 3.927, 6.321], [1.959, 3.915, 7.759], [1.976, 5.882, 9.121], [0.005, 5.88, 10.506], [3.888, -0.03, 0.683], [5.901, 0.005, 2.061], [5.857, 1.955, 3.511], [3.912, 1.954, 4.894], [3.913, 0.026, 6.302], [5.902, -0.024, 7.711], [5.915, 1.95, 9.133], [3.889, 1.95, 10.478], [3.915, 3.948, 0.659], [5.906, 3.912, 2.065], [5.894, 5.881, 3.487], [3.909, 5.881, 4.887], [3.908, 3.891, 6.296], [5.875, 3.942, 7.735], [5.86, 5.886, 9.127], [3.914, 5.887, 10.457]]}}, "superlattice_before_relaxing": {"cell_A": [[7.836, 0.0, 0.0], [0.0, 7.836, 0.0], [0.0, 0.0, 33.553]], "symbols": ["Si", "Si", "Si", "Si", "Si", "Si", "Si", "Si", "Si", "Si", "Si", "Si", "Si", "Si", "Si", "Si", "Si", "Si", "Si", "Sn", "Si", "Sn", "Si", "Sn", "Si", "Si", "Si", "Si", "Si", "Si", "Sn", "Si", "Si", "Si", "Si", "Si", "Si", "Si", "Si", "Si", "Si", "Si", "Si", "Sn", "Si", "Si", "Si", "Si", "Si", "Si", "Ge", "Ge", "Si", "Ge", "Si", "Si", "Si", "Ge", "Ge", "Ge", "Ge", "Ge", "Si", "Ge", "Ge", "Ge", "Ge", "Si", "Ge", "Ge", "Ge", "Ge", "Ge", "Ge", "Ge", "Ge", "Ge", "Ge", "Si", "Si", "Si", "Si", "Ge", "Ge", "Si", "Ge", "Ge", "Ge", "Ge", "Ge", "Ge", "Si", "Ge", "Ge", "Ge", "Ge"], "positions_A": [[0.022, 0.004, 0.698], [1.922, 7.819, 2.123], [1.844, 1.973, 3.37], [0.039, 1.975, 4.827], [0.133, 7.827, 6.123], [1.907, 7.795, 7.674], [1.849, 1.957, 8.968], [0.031, 1.986, 10.481], [0.042, 3.927, 0.721], [1.923, 3.931, 2.121], [1.938, 5.852, 3.49], [0.022, 5.857, 4.851], [0.027, 3.925, 6.224], [1.924, 3.952, 7.681], [1.929, 5.873, 9.11], [0.132, 5.87, 10.598], [3.898, 7.752, 0.828], [5.916, 7.798, 2.096], [5.993, 1.956, 3.394], [3.886, 1.971, 4.837], [3.77, 7.721, 6.258], [5.91, 0.066, 7.575], [6.004, 2.085, 9.06], [3.905, 1.978, 10.483], [3.884, 4.008, 0.85], [5.917, 3.953, 2.098], [5.899, 5.875, 3.518], [3.896, 5.845, 4.865], [3.904, 4.008, 6.358], [5.922, 3.869, 7.58], [5.879, 5.777, 9.222], [3.769, 5.866, 10.614], [0.022, 0.004, 11.867], [1.922, 7.819, 13.291], [1.844, 1.973, 14.538], [0.039, 1.975, 15.995], [0.042, 3.927, 11.889], [1.923, 3.931, 13.289], [1.938, 5.852, 14.658], [0.022, 5.857, 16.019], [3.898, 7.752, 11.996], [5.916, 7.798, 13.264], [5.993, 1.956, 14.563], [3.886, 1.971, 16.005], [3.884, 4.008, 12.019], [5.917, 3.953, 13.266], [5.899, 5.875, 14.686], [3.896, 5.845, 16.034], [0.029, 0.024, 17.441], [1.937, 0.002, 18.819], [1.977, 1.929, 20.241], [0.003, 1.93, 21.682], [0.004, 7.83, 23.079], [1.932, 0.003, 24.488], [1.924, 1.954, 25.88], [0.03, 1.955, 27.28], [0.006, 3.893, 17.42], [1.932, 3.917, 18.824], [1.943, 5.907, 20.216], [0.01, 5.909, 21.676], [0.008, 3.927, 23.073], [1.959, 3.915, 24.511], [1.976, 5.882, 25.874], [0.005, 5.88, 27.259], [3.888, 7.806, 17.436], [5.901, 0.005, 18.813], [5.857, 1.955, 20.264], [3.912, 1.954, 21.647], [3.913, 0.026, 23.054], [5.902, 7.813, 24.464], [5.915, 1.95, 25.886], [3.889, 1.95, 27.231], [3.915, 3.948, 17.412], [5.906, 3.912, 18.818], [5.894, 5.881, 20.24], [3.909, 5.881, 21.64], [3.908, 3.891, 23.049], [5.875, 3.942, 24.487], [5.86, 5.886, 25.879], [3.914, 5.887, 27.21], [0.029, 0.024, 28.641], [1.937, 0.002, 30.02], [1.977, 1.929, 31.442], [0.003, 1.93, 32.882], [0.006, 3.893, 28.62], [1.932, 3.917, 30.025], [1.943, 5.907, 31.417], [0.01, 5.909, 32.876], [3.888, 7.806, 28.636], [5.901, 0.005, 30.014], [5.857, 1.955, 31.464], [3.912, 1.954, 32.848], [3.915, 3.948, 28.613], [5.906, 3.912, 30.019], [5.894, 5.881, 31.44], [3.909, 5.881, 32.84]]}, "superlattice_after_relaxing": {"cell_A": [[7.836, 0.0, 0.0], [0.0, 7.836, 0.0], [0.0, 0.0, 33.553]], "symbols": ["Si", "Si", "Si", "Si", "Si", "Si", "Si", "Si", "Si", "Si", "Si", "Si", "Si", "Si", "Si", "Si", "Si", "Si", "Si", "Sn", "Si", "Sn", "Si", "Sn", "Si", "Si", "Si", "Si", "Si", "Si", "Sn", "Si", "Si", "Si", "Si", "Si", "Si", "Si", "Si", "Si", "Si", "Si", "Si", "Sn", "Si", "Si", "Si", "Si", "Si", "Si", "Ge", "Ge", "Si", "Ge", "Si", "Si", "Si", "Ge", "Ge", "Ge", "Ge", "Ge", "Si", "Ge", "Ge", "Ge", "Ge", "Si", "Ge", "Ge", "Ge", "Ge", "Ge", "Ge", "Ge", "Ge", "Ge", "Ge", "Si", "Si", "Si", "Si", "Ge", "Ge", "Si", "Ge", "Ge", "Ge", "Ge", "Ge", "Ge", "Si", "Ge", "Ge", "Ge", "Ge"], "positions_A": [[-0.004, -0.04, 0.754], [1.952, 7.803, 2.078], [1.846, 1.982, 3.301], [0.062, 1.977, 4.8], [0.145, 7.815, 6.081], [1.907, 7.79, 7.65], [1.848, 1.958, 8.94], [0.036, 1.992, 10.454], [-0.01, 3.945, 0.723], [1.952, 3.938, 2.02], [1.98, 5.836, 3.438], [0.031, 5.848, 4.783], [0.037, 3.931, 6.19], [1.924, 3.955, 7.659], [1.932, 5.872, 9.087], [0.14, 5.868, 10.575], [3.931, 7.855, 0.757], [5.893, 7.816, 2.112], [5.997, 1.955, 3.413], [3.867, 1.975, 4.811], [3.767, 7.724, 6.236], [5.918, 0.064, 7.544], [6.006, 2.088, 9.036], [3.901, 1.986, 10.465], [3.935, 3.89, 0.726], [5.893, 3.924, 2.095], [5.865, 5.866, 3.491], [3.895, 5.837, 4.861], [3.902, 4.002, 6.344], [5.928, 3.869, 7.553], [5.878, 5.775, 9.205], [3.761, 5.863, 10.602], [0.027, 0.01, 11.828], [1.908, 7.835, 13.272], [1.832, 1.952, 14.582], [-0.021, 1.953, 16.003], [0.055, 3.928, 11.874], [1.908, 3.93, 13.327], [1.915, 5.893, 14.665], [-0.005, 5.891, 16.052], [3.889, 7.756, 11.975], [5.924, 7.8, 13.214], [6.001, 1.956, 14.498], [3.937, 1.955, 15.971], [3.866, 4.01, 12.023], [5.925, 3.964, 13.231], [5.918, 5.89, 14.644], [3.918, 5.891, 15.96], [0.01, 0.013, 17.394], [1.914, -0.009, 18.801], [1.972, 1.93, 20.22], [0.003, 1.929, 21.681], [0.006, 7.84, 23.103], [1.934, 0.007, 24.511], [1.925, 1.953, 25.911], [0.034, 1.954, 27.317], [-0.011, 3.911, 17.361], [1.908, 3.931, 18.804], [1.911, 5.91, 20.222], [0.014, 5.909, 21.724], [0.01, 3.916, 23.099], [1.962, 3.91, 24.536], [1.977, 5.882, 25.899], [0.007, 5.878, 27.294], [3.898, 7.72, 17.475], [5.916, -0.017, 18.827], [5.856, 1.959, 20.253], [3.907, 1.956, 21.64], [3.909, 0.029, 23.06], [5.899, 7.816, 24.484], [5.913, 1.949, 25.917], [3.886, 1.946, 27.263], [3.926, 4.042, 17.451], [5.926, 3.94, 18.827], [5.917, 5.882, 20.279], [3.898, 5.881, 21.637], [3.903, 3.89, 23.056], [5.871, 3.938, 24.508], [5.86, 5.887, 25.905], [3.913, 5.887, 27.241], [0.035, 0.023, 28.684], [1.941, -0.001, 30.076], [1.984, 1.927, 31.506], [-0.0, 1.945, 32.945], [0.01, 3.89, 28.666], [1.943, 3.913, 30.075], [1.958, 5.902, 31.477], [-0.009, 5.881, 32.893], [3.884, 7.806, 28.675], [5.899, 0.008, 30.05], [5.856, 1.949, 31.515], [3.923, 1.945, 32.929], [3.912, 3.944, 28.642], [5.897, 3.903, 30.055], [5.881, 5.879, 31.464], [3.93, 5.882, 32.919]]}, "run_times": ["r²SCAN+rVV10 relaxation of a strained layer in VASP, 2 runs (32 atoms): 1,142 to 1,925 s each on 16 vCPUs (Intel Xeon).", "r²SCAN and HSE06 levels of a strained layer in VASP, 2 runs (32 atoms): 821 to 2,504 s each on 16 vCPUs (AMD EPYC).", "r²SCAN levels of a strained layer, without and with spin–orbit coupling, in VASP, 2 runs (32 atoms): 302 to 665 s each on 16 vCPUs (Intel Xeon).", "r²SCAN relaxation of the superlattice in VASP (96 atoms): 687 s on 60 vCPUs (Intel Xeon)."]}